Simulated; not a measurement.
{"formula": "MnS", "space_group": "Fm-3m", "property": "the elastic constants, and the bulk, shear and Young's moduli", "method": {"name": "small strains, starting from the crystal as relaxed in BLYP", "program": "our DFT code", "run_in": "BLYP", "as_run": ["Our DFT code strained the relaxed crystal, in BLYP."], "in_general": "The cell is strained slightly along each independent direction, its atoms are relaxed, and the elastic constants are read from the stresses, in the ground state's own method and magnetic order. The moduli are Hill's means for a dense polycrystal at 0 K. They say how a perfect crystal gives at first, and nothing of when it yields or breaks. Our DFT code, VASP or ABINIT gives the forces and stresses, and our own scripts fit the constants to them. Outside our DFT code they also relax the atoms, and they correct VASP's stress for its cutoff."}, "notes": ["Our DFT code strained the relaxed crystal, in BLYP."], "values": {"bulk_modulus_in_GPa": 69, "shear_modulus_in_GPa": 37, "Young's_modulus_in_GPa": 93}, "structure": {"cell": {"a": 5.241}, "sites": [["Mn", "4a", 0, 0, 0], ["S", "4b", 0.5, 0.5, 0.5]], "relaxed_in": "BLYP", "starting_structure": "a measured one from the Crystallography Open Database"}, "notes_on_the_results": {"notes": ["Elastic constants in GPa (atoms relaxed under strains of about 1%, averaged over magnetic domains): C₁₁ = 111, C₁₂ = 48.1, C₄₄ = 40.6.", "A polycrystal, by Hill's mean: bulk modulus 69.1 GPa, shear modulus 36.7 GPa, Young's modulus 93.5 GPa, Poisson's ratio 0.27."]}, "run_times": {"this_calculation": ["Our DFT code, BLYP relaxation in a fixed cell for the elastic constants, 4 runs (4 atoms, 864 k-points, spin-polarised, 1 step): 4 to 6 s each on 16 vCPUs (Intel Xeon), summing to 19 s.", "Our DFT code, BLYP relaxation in a fixed cell for the elastic constants (4 atoms, 864 k-points, spin-polarised, 1 step): 5 s on 4 vCPUs (Intel Xeon).", "Together these used 5.4 vCPU-minutes."]}}